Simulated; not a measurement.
{"series": "A free film of polar orthorhombic (Pca2₁) ZrO2 with (111) faces, 6 layers of cations thick, in a 1×2 cell, at its crystal's own lattice, with 2 × (OH⁻ added on the polarisation's positive face and H⁺ added on its negative one) in the cell, doped with 1 × (a dopant's neutral group) in the cell", "what_changes": "the dopant", "about": "These values are gathered from the members' own records, and the series may have further members that aren't given here. A pair of members is compared in the methods that have both. The methods disagree on it if two put it in opposite orders, each by more than any stated margin, and it's otherwise too close to tell if one is within that margin. Signs are counted likewise. A percentage is null where the mean size is within the margin. Agreement between methods doesn't show that they're right.", "quantities": [{"quantity": "the segregation energy from the middle to the top layer, in eV for each atom of the first-named dopant", "methods_and_checks": ["Single points, in VASP unless another code is named, on r²SCAN+rVV10 structures that the learned potential PET-MAD searched, at 0 K with static nuclei. One-shot HSE06 is HSE06's energy and levels on r²SCAN+rVV10's orbitals, without self-consistency. Each member is in the lowest form that was found to keep its phase and its dopants' depth, and their sites in those needn't be alike. r²SCAN+rVV10's segregation energies, against 4 estimated from annealed surfaces (Y in ZrO2 and Al2O3, Ca in MgO and Mg in Al2O3): 143% off on average (our mark is 50%), and 3 are too large in size; 4 of 4 have the right sign. This missed our marks. Their trends across dopants, and the solution energies, are unchecked. A search with twice the effort, from another seed, found a lower form, by over 0.05 eV a cell, in 3 of 35 of the dopants' depths that keep their phase. The largest gain was 1.05 eV a cell, or 70% of their mean solution energy."], "members": [{"member": "2 Al for Zr and 1 O vacancy", "note": "Its record lists doubts. Its top is the polarisation's negative face.", "r²SCAN+rVV10": -1.133, "r²SCAN": -1.087, "PBEsol": -1.015, "LDA": -1.119, "one-shot HSE06": -1.111}, {"member": "2 La for Zr and 1 O vacancy", "note": "Its record lists doubts. Its top is the polarisation's negative face.", "r²SCAN+rVV10": -1.593, "r²SCAN": -1.574, "PBEsol": -1.443, "LDA": -1.458}, {"member": "2 Y for Zr and 1 O vacancy", "note": "Its record lists doubts. Its top is the polarisation's negative face.", "r²SCAN+rVV10": -1.133, "r²SCAN": -1.111, "PBEsol": -1.006, "LDA": -0.975, "one-shot HSE06": -1.108}, {"member": "1 Si for Zr", "note": "Its record lists doubts. Its top is the polarisation's negative face.", "r²SCAN+rVV10": -1.466, "r²SCAN": -1.547, "PBEsol": -1.208, "LDA": -1.064, "one-shot HSE06": -1.517}], "agreement": {"margin": 0.03, "all methods": {"on_each_member's_sign": {"agree": 4, "disagree": 0}, "on_each_pair's_order": {"agree": 3, "disagree": 1, "too_close_to_tell": 2}}, "r²SCAN against r²SCAN+rVV10": {"on_each_member's_sign": {"agree": 4, "disagree": 0}, "on_each_pair's_order": {"agree": 4, "disagree": 0, "too_close_to_tell": 2}, "mean_difference": 0.0015, "mean_absolute_difference_as_percent_of_the_mean_size": 3.2, "mean_absolute_difference_in_changes_between_members_as_percent_of_their_mean_size": 22.4}, "PBEsol against r²SCAN+rVV10": {"on_each_member's_sign": {"agree": 4, "disagree": 0}, "on_each_pair's_order": {"agree": 5, "disagree": 0, "too_close_to_tell": 1}, "mean_difference": 0.163, "mean_absolute_difference_as_percent_of_the_mean_size": 12.3, "mean_absolute_difference_in_changes_between_members_as_percent_of_their_mean_size": 25.9}, "LDA against r²SCAN+rVV10": {"on_each_member's_sign": {"agree": 4, "disagree": 0}, "on_each_pair's_order": {"agree": 4, "disagree": 1, "too_close_to_tell": 1}, "mean_difference": 0.177, "mean_absolute_difference_as_percent_of_the_mean_size": 13.3, "mean_absolute_difference_in_changes_between_members_as_percent_of_their_mean_size": 69.3}, "one-shot HSE06 against r²SCAN+rVV10": {"on_each_member's_sign": {"agree": 3, "disagree": 0}, "on_each_pair's_order": {"agree": 2, "disagree": 0, "too_close_to_tell": 1}, "mean_difference": -0.00133, "mean_absolute_difference_as_percent_of_the_mean_size": 2.6, "mean_absolute_difference_in_changes_between_members_as_percent_of_their_mean_size": 22.8}}}, {"quantity": "the segregation energy from the middle to the bottom layer, in eV for each atom of the first-named dopant", "methods_and_checks": ["Single points, in VASP unless another code is named, on r²SCAN+rVV10 structures that the learned potential PET-MAD searched, at 0 K with static nuclei. One-shot HSE06 is HSE06's energy and levels on r²SCAN+rVV10's orbitals, without self-consistency. Each member is in the lowest form that was found to keep its phase and its dopants' depth, and their sites in those needn't be alike. r²SCAN+rVV10's segregation energies, against 4 estimated from annealed surfaces (Y in ZrO2 and Al2O3, Ca in MgO and Mg in Al2O3): 143% off on average (our mark is 50%), and 3 are too large in size; 4 of 4 have the right sign. This missed our marks. Their trends across dopants, and the solution energies, are unchecked. A search with twice the effort, from another seed, found a lower form, by over 0.05 eV a cell, in 3 of 35 of the dopants' depths that keep their phase. The largest gain was 1.05 eV a cell, or 70% of their mean solution energy."], "members": [{"member": "2 Al for Zr and 1 O vacancy", "note": "Its record lists doubts. Its top is the polarisation's negative face.", "r²SCAN+rVV10": -1.349, "r²SCAN": -1.322, "PBEsol": -1.224, "LDA": -1.276, "one-shot HSE06": -1.41}, {"member": "2 La for Zr and 1 O vacancy", "note": "Its record lists doubts. Its top is the polarisation's negative face.", "r²SCAN+rVV10": -2.031, "r²SCAN": -2.026, "PBEsol": -1.927, "LDA": -2.009, "one-shot HSE06": -2.143}, {"member": "2 Y for Zr and 1 O vacancy", "note": "Its record lists doubts. Its top is the polarisation's negative face.", "r²SCAN+rVV10": -1.457, "r²SCAN": -1.453, "PBEsol": -1.389, "LDA": -1.418, "one-shot HSE06": -1.548}, {"member": "1 Si for Zr", "note": "Its record lists doubts. Its top is the polarisation's negative face.", "r²SCAN+rVV10": -1.649, "r²SCAN": -1.631, "PBEsol": -1.649, "LDA": -1.815, "one-shot HSE06": -1.773}], "agreement": {"margin": 0.03, "all methods": {"on_each_member's_sign": {"agree": 4, "disagree": 0}, "on_each_pair's_order": {"agree": 6, "disagree": 0}}, "r²SCAN against r²SCAN+rVV10": {"on_each_member's_sign": {"agree": 4, "disagree": 0}, "on_each_pair's_order": {"agree": 6, "disagree": 0}, "mean_difference": 0.0135, "mean_absolute_difference_as_percent_of_the_mean_size": 0.8, "mean_absolute_difference_in_changes_between_members_as_percent_of_their_mean_size": 3.7}, "PBEsol against r²SCAN+rVV10": {"on_each_member's_sign": {"agree": 4, "disagree": 0}, "on_each_pair's_order": {"agree": 6, "disagree": 0}, "mean_difference": 0.0743, "mean_absolute_difference_as_percent_of_the_mean_size": 4.6, "mean_absolute_difference_in_changes_between_members_as_percent_of_their_mean_size": 18.4}, "LDA against r²SCAN+rVV10": {"on_each_member's_sign": {"agree": 4, "disagree": 0}, "on_each_pair's_order": {"agree": 6, "disagree": 0}, "mean_difference": -0.008, "mean_absolute_difference_as_percent_of_the_mean_size": 4.6, "mean_absolute_difference_in_changes_between_members_as_percent_of_their_mean_size": 32.8}, "one-shot HSE06 against r²SCAN+rVV10": {"on_each_member's_sign": {"agree": 4, "disagree": 0}, "on_each_pair's_order": {"agree": 6, "disagree": 0}, "mean_difference": -0.097, "mean_absolute_difference_as_percent_of_the_mean_size": 6.0, "mean_absolute_difference_in_changes_between_members_as_percent_of_their_mean_size": 9.4}}}, {"quantity": "the solution energy in the middle, against the dopants' and the host's own compounds, in eV for each atom of the first-named dopant", "methods_and_checks": ["Single points, in VASP unless another code is named, on r²SCAN+rVV10 structures that the learned potential PET-MAD searched, at 0 K with static nuclei. One-shot HSE06 is HSE06's energy and levels on r²SCAN+rVV10's orbitals, without self-consistency. Each member is in the lowest form that was found to keep its phase and its dopants' depth, and their sites in those needn't be alike. r²SCAN+rVV10's segregation energies, against 4 estimated from annealed surfaces (Y in ZrO2 and Al2O3, Ca in MgO and Mg in Al2O3): 143% off on average (our mark is 50%), and 3 are too large in size; 4 of 4 have the right sign. This missed our marks. Their trends across dopants, and the solution energies, are unchecked. A search with twice the effort, from another seed, found a lower form, by over 0.05 eV a cell, in 3 of 35 of the dopants' depths that keep their phase. The largest gain was 1.05 eV a cell, or 70% of their mean solution energy."], "members": [{"member": "2 Al for Zr and 1 O vacancy", "note": "Its record lists doubts. Its top is the polarisation's negative face.", "r²SCAN+rVV10": 1.718, "r²SCAN": 1.624, "PBEsol": 1.53, "LDA": 1.731, "one-shot HSE06": 1.613}, {"member": "2 La for Zr and 1 O vacancy", "note": "Its record lists doubts. Its top is the polarisation's negative face.", "r²SCAN+rVV10": 0.607, "r²SCAN": 0.588, "PBEsol": 0.452, "LDA": 0.395, "one-shot HSE06": 0.523}, {"member": "2 Y for Zr and 1 O vacancy", "note": "Its record lists doubts. Its top is the polarisation's negative face.", "r²SCAN+rVV10": 0.516, "r²SCAN": 0.515, "PBEsol": 0.441, "LDA": 0.385, "one-shot HSE06": 0.487}, {"member": "1 Si for Zr", "note": "Its record lists doubts. Its top is the polarisation's negative face.", "r²SCAN+rVV10": 2.073, "r²SCAN": 2.226, "PBEsol": 1.9, "LDA": 1.759, "one-shot HSE06": 2.384}], "agreement": {"margin": 0.03, "all methods": {"on_each_member's_sign": {"agree": 4, "disagree": 0}, "on_each_pair's_order": {"agree": 4, "disagree": 0, "too_close_to_tell": 2}}, "r²SCAN against r²SCAN+rVV10": {"on_each_member's_sign": {"agree": 4, "disagree": 0}, "on_each_pair's_order": {"agree": 6, "disagree": 0}, "mean_difference": 0.00975, "mean_absolute_difference_as_percent_of_the_mean_size": 5.4, "mean_absolute_difference_in_changes_between_members_as_percent_of_their_mean_size": 13.1}, "PBEsol against r²SCAN+rVV10": {"on_each_member's_sign": {"agree": 4, "disagree": 0}, "on_each_pair's_order": {"agree": 5, "disagree": 0, "too_close_to_tell": 1}, "mean_difference": -0.148, "mean_absolute_difference_as_percent_of_the_mean_size": 12.0, "mean_absolute_difference_in_changes_between_members_as_percent_of_their_mean_size": 6.2}, "LDA against r²SCAN+rVV10": {"on_each_member's_sign": {"agree": 4, "disagree": 0}, "on_each_pair's_order": {"agree": 4, "disagree": 0, "too_close_to_tell": 2}, "mean_difference": -0.161, "mean_absolute_difference_as_percent_of_the_mean_size": 13.6, "mean_absolute_difference_in_changes_between_members_as_percent_of_their_mean_size": 18.4}, "one-shot HSE06 against r²SCAN+rVV10": {"on_each_member's_sign": {"agree": 4, "disagree": 0}, "on_each_pair's_order": {"agree": 6, "disagree": 0}, "mean_difference": 0.0232, "mean_absolute_difference_as_percent_of_the_mean_size": 10.8, "mean_absolute_difference_in_changes_between_members_as_percent_of_their_mean_size": 22.5}}}, {"quantity": "the solution energy in the top layer, against the dopants' and the host's own compounds, in eV for each atom of the first-named dopant", "methods_and_checks": ["Single points, in VASP unless another code is named, on r²SCAN+rVV10 structures that the learned potential PET-MAD searched, at 0 K with static nuclei. One-shot HSE06 is HSE06's energy and levels on r²SCAN+rVV10's orbitals, without self-consistency. Each member is in the lowest form that was found to keep its phase and its dopants' depth, and their sites in those needn't be alike. r²SCAN+rVV10's segregation energies, against 4 estimated from annealed surfaces (Y in ZrO2 and Al2O3, Ca in MgO and Mg in Al2O3): 143% off on average (our mark is 50%), and 3 are too large in size; 4 of 4 have the right sign. This missed our marks. Their trends across dopants, and the solution energies, are unchecked. A search with twice the effort, from another seed, found a lower form, by over 0.05 eV a cell, in 3 of 35 of the dopants' depths that keep their phase. The largest gain was 1.05 eV a cell, or 70% of their mean solution energy."], "members": [{"member": "2 Al for Zr and 1 O vacancy", "note": "Its record lists doubts. Its top is the polarisation's negative face.", "r²SCAN+rVV10": 0.585, "r²SCAN": 0.536, "PBEsol": 0.514, "LDA": 0.612, "one-shot HSE06": 0.502}, {"member": "2 La for Zr and 1 O vacancy", "note": "Its record lists doubts. Its top is the polarisation's negative face.", "r²SCAN+rVV10": -0.986, "r²SCAN": -0.986, "PBEsol": -0.991, "LDA": -1.063}, {"member": "2 Y for Zr and 1 O vacancy", "note": "Its record lists doubts. Its top is the polarisation's negative face.", "r²SCAN+rVV10": -0.617, "r²SCAN": -0.596, "PBEsol": -0.565, "LDA": -0.589, "one-shot HSE06": -0.621}, {"member": "1 Si for Zr", "note": "Its record lists doubts. Its top is the polarisation's negative face.", "r²SCAN+rVV10": 0.606, "r²SCAN": 0.679, "PBEsol": 0.692, "LDA": 0.694, "one-shot HSE06": 0.867}], "agreement": {"margin": 0.03, "all methods": {"on_each_member's_sign": {"agree": 4, "disagree": 0}, "on_each_pair's_order": {"agree": 5, "disagree": 0, "too_close_to_tell": 1}}, "r²SCAN against r²SCAN+rVV10": {"on_each_member's_sign": {"agree": 4, "disagree": 0}, "on_each_pair's_order": {"agree": 5, "disagree": 0, "too_close_to_tell": 1}, "mean_difference": 0.0113, "mean_absolute_difference_as_percent_of_the_mean_size": 5.1, "mean_absolute_difference_in_changes_between_members_as_percent_of_their_mean_size": 6.5}, "PBEsol against r²SCAN+rVV10": {"on_each_member's_sign": {"agree": 4, "disagree": 0}, "on_each_pair's_order": {"agree": 5, "disagree": 0, "too_close_to_tell": 1}, "mean_difference": 0.0155, "mean_absolute_difference_as_percent_of_the_mean_size": 7.7, "mean_absolute_difference_in_changes_between_members_as_percent_of_their_mean_size": 8.8}, "LDA against r²SCAN+rVV10": {"on_each_member's_sign": {"agree": 4, "disagree": 0}, "on_each_pair's_order": {"agree": 5, "disagree": 0, "too_close_to_tell": 1}, "mean_difference": 0.0165, "mean_absolute_difference_as_percent_of_the_mean_size": 7.9, "mean_absolute_difference_in_changes_between_members_as_percent_of_their_mean_size": 8.3}, "one-shot HSE06 against r²SCAN+rVV10": {"on_each_member's_sign": {"agree": 3, "disagree": 0}, "on_each_pair's_order": {"agree": 2, "disagree": 0, "too_close_to_tell": 1}, "mean_difference": 0.058, "mean_absolute_difference_as_percent_of_the_mean_size": 19.2, "mean_absolute_difference_in_changes_between_members_as_percent_of_their_mean_size": 28.1}}}, {"quantity": "the change in the top's vacuum level over the bottom's, with the dopants in the top layer, in eV", "methods_and_checks": ["Single points, in VASP unless another code is named, on r²SCAN+rVV10 structures that the learned potential PET-MAD searched, at 0 K with static nuclei. One-shot HSE06 is HSE06's energy and levels on r²SCAN+rVV10's orbitals, without self-consistency. Each member is in the lowest form that was found to keep its phase and its dopants' depth, and their sites in those needn't be alike. It hasn't been checked against measurements. A search with twice the effort, from another seed, found a lower form, by over 0.05 eV a cell, in 3 of 35 of the dopants' depths that keep their phase. The largest gain was 1.05 eV a cell, or 70% of their mean solution energy. With hydrogen on the faces, the levels depend on which of several nearly tied arrangements is lowest. In 33 of our first 94 watered films with several forms, those within 0.1 eV of each other differed by over 0.5 eV in the vacuum's step, and by up to 1.9 eV, or 30% of an ionisation energy. A doped film often has several nearly tied forms, and which is lowest can change the vacuum's step by 1 eV, or as much as its whole size."], "members": [{"member": "2 Al for Zr and 1 O vacancy", "note": "Its record lists doubts. Its top is the polarisation's negative face.", "r²SCAN+rVV10": 0.13, "r²SCAN": 0.13, "PBEsol": 0.13, "LDA": 0.13}, {"member": "2 La for Zr and 1 O vacancy", "note": "Its record lists doubts. Its top is the polarisation's negative face.", "r²SCAN+rVV10": -0.56, "r²SCAN": -0.56, "PBEsol": -0.55, "LDA": -0.55}, {"member": "2 Y for Zr and 1 O vacancy", "note": "Its record lists doubts. Its top is the polarisation's negative face.", "r²SCAN+rVV10": -0.4, "r²SCAN": -0.41, "PBEsol": -0.39, "LDA": -0.4}, {"member": "1 Si for Zr", "note": "Its record lists doubts. Its top is the polarisation's negative face.", "r²SCAN+rVV10": 0.28, "r²SCAN": 0.29, "PBEsol": 0.26, "LDA": 0.26}], "agreement": {"margin": 0.05, "all methods": {"on_each_member's_sign": {"agree": 4, "disagree": 0}, "on_each_pair's_order": {"agree": 6, "disagree": 0}}, "r²SCAN against r²SCAN+rVV10": {"on_each_member's_sign": {"agree": 4, "disagree": 0}, "on_each_pair's_order": {"agree": 6, "disagree": 0}, "mean_difference": 0.0, "mean_absolute_difference_as_percent_of_the_mean_size": 1.5, "mean_absolute_difference_in_changes_between_members_as_percent_of_their_mean_size": 2.0}, "PBEsol against r²SCAN+rVV10": {"on_each_member's_sign": {"agree": 4, "disagree": 0}, "on_each_pair's_order": {"agree": 6, "disagree": 0}, "mean_difference": 0.0, "mean_absolute_difference_as_percent_of_the_mean_size": 2.9, "mean_absolute_difference_in_changes_between_members_as_percent_of_their_mean_size": 3.3}, "LDA against r²SCAN+rVV10": {"on_each_member's_sign": {"agree": 4, "disagree": 0}, "on_each_pair's_order": {"agree": 6, "disagree": 0}, "mean_difference": -0.0025, "mean_absolute_difference_as_percent_of_the_mean_size": 2.2, "mean_absolute_difference_in_changes_between_members_as_percent_of_their_mean_size": 3.0}}}]}